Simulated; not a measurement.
{"formula": "RbRuO4", "space_group": "I4_1/a", "property": "a calculation that gave no result", "of": {"calculation": "magnetocrystalline anisotropy", "settings": {"functional": "r2SCAN", "self-consistent": false}}, "method": {"name": "magnetocrystalline anisotropy, for the crystal as relaxed in r²SCAN", "program": "dft"}, "notes": ["The remaining notes are on the crystal's structure and ground state.", "r²SCAN can choose the wrong magnetic order, or give one to a crystal that really has none."], "caution": "The crystal's structure or ground state is in some doubt; see the notes after the results.", "structure": {"origin_choice": 2, "cell": {"a": 5.843, "c": 13.138}, "sites": [["Rb", "4a", 0, 0.25, 0.125], ["Ru", "4b", 0, 0.25, 0.625], ["O", "16f", 0.1109, 0.0286, 0.6964]], "relaxed_in": "r²SCAN", "starting_structure": "a calculated one from the Alexandria database"}, "ground_state": {"method": "r²SCAN", "program": "dft", "energy_above_hull_meV_per_atom": 0, "magnetic_order": "antiferromagnetic"}, "notes_on_the_results": {"notes": ["The anisotropy is not settled, since second variation couldn't be solved, and self-consistent runs alone aren't made for an order of so low a symmetry. The finest k-mesh has 75 points, with a smearing of 0.05 eV.", "The remaining notes are on the crystal's structure and ground state.", "Without a U, the gap in r²SCAN of a compound with moments on an open d shell can be several times too narrow.", "The ground state leaves out spin–orbit coupling, which is strong on Ru, and can change or remove the moments, and with them the order and any gap."]}, "run_times": {"this_calculation": ["r²SCAN single point with force-theorem magnetic anisotropy, stopped by an error (12 atoms, 75 k-points, spin-polarised): 55 s on 16 vCPUs (Intel Xeon).", "r²SCAN single point (12 atoms, 75 k-points, spin-polarised): 91 s on 4 vCPUs (Intel Xeon).", "pymatgen, Ewald sums of magnetic dipoles: 1 s on 4 vCPUs (Intel Xeon).", "Together these used 21 vCPU-minutes."]}}